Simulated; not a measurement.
{"formula": "KNO3", "space_group": "Pnma", "property": "relaxed structure and ground state", "method": {"name": "HSEsol", "program": "dft", "in_general": "The crystal is relaxed with density functional theory in a plane-wave PAW code, using HSEsol, a hybrid of PBEsol with a quarter of exact exchange at short range, with spin. DFT starts from a learned potential's guess (PET-MAD or PET-OMat) where that lies near the starting structure, and from the starting structure too where the guess goes far. A few collinear magnetic orders are tried wherever a moment survives, and the relaxation keeps the starting symmetry unless such an order lowers it. All this is at 0 K, for perfectly ordered crystals, without zero-point energy, spin–orbit coupling, a Hubbard U or long-range dispersion forces. Here r²SCAN relaxes each crystal first and searches its magnetic orders. HSEsol then relaxes it again on a coarser k-mesh, and its energy is corrected to the usual mesh by the change that r²SCAN shows between the two. In HSE06, where we tested it, that leaves an error of about 2 meV per atom in an insulator, and up to 20 in a metal. Where both functionals give a crystal no moments and a gap of over 0.15 eV, and r²SCAN shows that the coarser mesh displaces its structure, that is corrected in the same way.", "caveats": ["HSEsol keeps HSE06's screening length, which HSE06's authors chose partly by its agreement with 13 solids' measured band gaps, and this crystal may have been among them."]}, "values": {"volume_Å3_per_atom": 15.53, "density_g_per_cm3": 2.16, "formation_energy_eV_per_atom": -1.063, "band_gap_eV": 5.09, "least_direct_gap_eV": 5.09, "magnetic_order": "none"}, "structure": {"cell": {"a": 6.337, "b": 5.376, "c": 9.117}, "sites": [["K", "4c", 0.2459, 0.25, 0.0836], ["N", "4c", 0.0872, 0.25, 0.746], ["O", "4c", 0.0904, 0.25, 0.6103], ["O", "8d", 0.0877, 0.0506, 0.8139]], "relaxed_in": "HSEsol", "starting_structure": "a measured one from the Crystallography Open Database", "before_relaxation": {"space_group": "Pnma", "cell": {"a": 6.431, "b": 5.414, "c": 9.166}, "sites": [["K", "4c", 0.2432, 0.25, 0.0834], ["N", "4c", 0.0848, 0.25, 0.7452], ["O", "4c", 0.0893, 0.25, 0.6098], ["O", "8d", 0.0849, 0.0508, 0.8134]]}}, "measured": ["Measured at 298 K: a = 6.431 Å, b = 5.414 Å and c = 9.166 Å (Nimmo and Lucas, Journal of Physics C Solid State Physics, 1973; COD 9012754). The relaxed volume is 2.7% smaller. In the measured cell, the relaxed fractional coordinates put every atom within 0.02 Å of its measured place."], "notes_on_the_results": {"notes": ["Relaxed KNO₃: space group Pnma, 20 atoms in the primitive cell, 15.53 Å³ per atom, 2.16 g/cm³", "Neighbours: K has 9 O at 2.81 to 2.89 Å. N has 3 O at 1.24 Å. O1 has 1 N at 1.24 Å and 3 K (1 at 2.81 and 2 at 2.89 Å). O2 has 1 N at 1.24 Å and 3 K (1 at 2.82, 1 at 2.85 and 1 at 2.86 Å). The shortest K–N distance is 3.24 Å.", "Formation energy: −1.063 eV per atom, from bcc K (space group Im-3m), N₂ molecules and O₂ molecules.", "Magnetism: no moments.", "r²SCAN had relaxed the crystal to 15.52 Å³ per atom.", "Band gap (HSEsol): 5.09 eV, direct, at Γ. The nitrate ion also absorbs light near 4.1 eV, by an excitation within the ion, which a band gap leaves out (in water at 303 nm: Holliman et al., 2017, Sci. Rep. 7, 11105). On this structure r²SCAN's gap is 3.64 eV, and direct."]}, "run_times": {"this_calculation": ["r²SCAN single point, 4 runs (20 atoms): from 4 s (12 k-points) to 10 s (120 k-points) on 4 vCPUs (AMD EPYC), summing to 32 s.", "r²SCAN relaxation (20 atoms, 36 k-points, 7 steps): 6 s on 16 vCPUs (AMD EPYC).", "HSEsol relaxation (20 atoms, 12 k-points, 6 steps): 83 s on 16 vCPUs (AMD EPYC).", "r²SCAN single point with band energies (20 atoms, 36 k-points, bands at 73 k-points): 18 s on 16 vCPUs (Intel Xeon).", "r²SCAN single point with band energies (20 atoms, 36 k-points, bands at 11 k-points): 9 s on 4 vCPUs (AMD EPYC).", "HSEsol single point (20 atoms, 18 k-points): 20 s on 16 vCPUs (AMD EPYC).", "Together these used 37 vCPU-minutes."]}}